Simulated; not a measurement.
{"formula": "SrIn2Te2Se2", "space_group": "Cccm", "property": "infrared spectrum", "method": {"name": "r²SCAN+rVV10, from the harmonic vibrations at Γ and the Born charges, with the response to a field in r²SCAN", "program": "dft", "known_error": "In our tests of r²SCAN on 200 measured infrared and Raman lines of 41 crystals, half of the frequencies were within 1.6% and nine in ten within 7%, soft ones worst, but no intensity was compared with a measurement."}, "notes": ["By symmetry, the optical modes are 5Ag + 6B1g + 5B2g + 5B3g, seen in Raman spectra alone; 3B1u + 6B2u + 6B3u, seen in infrared spectra alone; and 3Au, seen in neither.", "Only a few kinds of bond are examined in naming a mode's motion, so it may also stretch others.", "The lines are at their harmonic, transverse frequencies. Stability away from Γ wasn't calculated. Intensities are areas, averaged over directions and for a mole of the formula as it's written. A relative one has the largest as 100, and is null where symmetry forbids the line. Brackets give the direction of the field that is absorbed. Only the main shares of the kinetic energy are given.", "The values leave out spin–orbit coupling.", "The remaining notes are on the crystal's structure and ground state.", "The gap in r²SCAN+rVV10 is typically 20 to 30% too narrow, by our tests."], "structure": {"cell": {"a": 6.984, "b": 11.494, "c": 11.385}, "sites": [["Sr", "4a", 0, 0, 0.25], ["In", "8l", 0.0122, 0.263, 0], ["Te", "8l", 0.2348, 0.9342, 0], ["Se", "8k", 0.25, 0.25, 0.1774]], "relaxed_in": "r²SCAN+rVV10", "starting_structure": "a calculated one, made by putting other elements into a structure from the Materials Project or the Crystallography Open Database and relaxing it with the learned potential PET-OMat"}, "values": {"infrared_active_lines": 15, "strongest_line_cm-1": 181, "its_intensity_km_per_mol": 308, "total_intensity_km_per_mol": 1253, "highest_polar_longitudinal_frequency_cm-1": 223, "lines": [{"frequency_cm-1": 22, "symmetry": "B3u (∥ a)", "relative_intensity": 2, "raman_active": false, "kinetic_energy": "Te 41%, In 35%, Se 19%"}, {"frequency_cm-1": 31, "symmetry": "B2u (∥ b)", "relative_intensity": 3, "raman_active": false, "kinetic_energy": "Te 37%, In 34%, Se 18%"}, {"frequency_cm-1": 34, "symmetry": "B3g", "relative_intensity": null, "raman_active": true, "kinetic_energy": "Sr 61%, Te 36%"}, {"frequency_cm-1": 43, "symmetry": "B2g", "relative_intensity": null, "raman_active": true, "kinetic_energy": "Sr 54%, In 22%, Se 20%"}, {"frequency_cm-1": 48, "symmetry": "B3g", "relative_intensity": null, "raman_active": true, "kinetic_energy": "In 56%, Se 42%"}, {"frequency_cm-1": 51, "symmetry": "Au", "relative_intensity": null, "raman_active": false, "kinetic_energy": "In 59%, Se 39%"}, {"frequency_cm-1": 54, "symmetry": "B1g", "relative_intensity": null, "raman_active": true, "kinetic_energy": "In 56%, Te 42%"}, {"frequency_cm-1": 57, "symmetry": "B2g", "relative_intensity": null, "raman_active": true, "kinetic_energy": "In 36%, Sr 30%, Se 22%"}, {"frequency_cm-1": 59, "symmetry": "Ag", "relative_intensity": null, "raman_active": true, "kinetic_energy": "In 60%, Te 40%"}, {"frequency_cm-1": 62, "symmetry": "B2u (∥ b)", "relative_intensity": 25, "raman_active": false, "kinetic_energy": "Sr 74%"}, {"frequency_cm-1": 69, "symmetry": "B1u (∥ c)", "relative_intensity": 0, "raman_active": false, "kinetic_energy": "Te 37%, In 29%, Se 18%"}, {"frequency_cm-1": 73, "symmetry": "B3u (∥ a)", "relative_intensity": 4, "raman_active": false, "kinetic_energy": "Sr 70%, Se 20%"}, {"frequency_cm-1": 75, "symmetry": "B2g", "relative_intensity": null, "raman_active": true, "kinetic_energy": "Se 50%, Te 40%"}, {"frequency_cm-1": 82, "symmetry": "B3g", "relative_intensity": null, "raman_active": true, "kinetic_energy": "Se 95%"}, {"frequency_cm-1": 90, "symmetry": "Au", "relative_intensity": null, "raman_active": false, "kinetic_energy": "Te 97%"}, {"frequency_cm-1": 92, "symmetry": "B2u (∥ b)", "relative_intensity": 43, "raman_active": false, "kinetic_energy": "Se 76%"}, {"frequency_cm-1": 93, "symmetry": "B2g", "relative_intensity": null, "raman_active": true, "kinetic_energy": "Te 43%, Se 42%"}, {"frequency_cm-1": 94, "symmetry": "B3u (∥ a)", "relative_intensity": 8, "raman_active": false, "kinetic_energy": "Se 64%"}, {"frequency_cm-1": 98, "symmetry": "B3g", "relative_intensity": null, "raman_active": true, "kinetic_energy": "Te 62%, Sr 37%"}, {"frequency_cm-1": 105, "symmetry": "B1g", "relative_intensity": null, "raman_active": true, "kinetic_energy": "Te 48%, In 34%"}, {"frequency_cm-1": 106, "symmetry": "Ag", "relative_intensity": null, "raman_active": true, "kinetic_energy": "Te 48%, In 40%"}, {"frequency_cm-1": 127, "symmetry": "B1g", "relative_intensity": null, "raman_active": true, "kinetic_energy": "Sr 63%, In 20%"}, {"frequency_cm-1": 128, "symmetry": "B3u (∥ a)", "relative_intensity": 6, "raman_active": false, "kinetic_energy": "Te 60%, Se 26%", "motion": "stretches In–Te"}, {"frequency_cm-1": 129, "symmetry": "B2u (∥ b)", "relative_intensity": 0, "raman_active": false, "kinetic_energy": "Te 58%, Se 23%, In 17%", "motion": "stretches In–Te"}, {"frequency_cm-1": 138, "symmetry": "B1u (∥ c)", "relative_intensity": 49, "raman_active": false, "kinetic_energy": "Sr 72%, Te 28%"}, {"frequency_cm-1": 143, "symmetry": "Ag", "relative_intensity": null, "raman_active": true, "kinetic_energy": "Te 53%, In 38%", "motion": "stretches In–Te"}, {"frequency_cm-1": 147, "symmetry": "B1g", "relative_intensity": null, "raman_active": true, "kinetic_energy": "Te 40%, In 25%, Se 22%", "motion": "stretches In–Te"}, {"frequency_cm-1": 155, "symmetry": "B3u (∥ a)", "relative_intensity": 56, "raman_active": false, "kinetic_energy": "In 41%, Se 34%, Te 24%", "motion": "stretches In–Te and In–Se"}, {"frequency_cm-1": 158, "symmetry": "B2u (∥ b)", "relative_intensity": 35, "raman_active": false, "kinetic_energy": "Se 36%, In 36%, Te 28%", "motion": "stretches In–Te"}, {"frequency_cm-1": 165, "symmetry": "Ag", "relative_intensity": null, "raman_active": true, "kinetic_energy": "Te 49%, Se 37%", "motion": "stretches In–Te"}, {"frequency_cm-1": 167, "symmetry": "B3g", "relative_intensity": null, "raman_active": true, "kinetic_energy": "Se 61%, In 39%", "motion": "stretches In–Se"}, {"frequency_cm-1": 171, "symmetry": "B2g", "relative_intensity": null, "raman_active": true, "kinetic_energy": "Se 66%, In 34%", "motion": "stretches In–Se"}, {"frequency_cm-1": 171, "symmetry": "B1g", "relative_intensity": null, "raman_active": true, "kinetic_energy": "Te 48%, Se 23%, Sr 16%", "motion": "stretches In–Te"}, {"frequency_cm-1": 181, "symmetry": "B3u (∥ a)", "relative_intensity": 100, "raman_active": false, "kinetic_energy": "In 58%, Te 27%, Se 15%", "motion": "stretches In–Te"}, {"frequency_cm-1": 183, "symmetry": "B2u (∥ b)", "relative_intensity": 21, "raman_active": false, "kinetic_energy": "In 56%, Te 23%, Se 21%", "motion": "stretches In–Te and In–Se"}, {"frequency_cm-1": 204, "symmetry": "B1u (∥ c)", "relative_intensity": 53, "raman_active": false, "kinetic_energy": "Se 60%, In 39%", "motion": "stretches In–Se"}, {"frequency_cm-1": 221, "symmetry": "Au", "relative_intensity": null, "raman_active": false, "kinetic_energy": "Se 59%, In 40%", "motion": "stretches In–Se"}, {"frequency_cm-1": 227, "symmetry": "Ag", "relative_intensity": null, "raman_active": true, "kinetic_energy": "In 48%, Se 42%", "motion": "stretches In–Se"}, {"frequency_cm-1": 228, "symmetry": "B1g", "relative_intensity": null, "raman_active": true, "kinetic_energy": "In 52%, Se 40%", "motion": "stretches In–Se"}]}, "ground_state": {"method": "r²SCAN+rVV10", "program": "dft", "energy_above_hull_meV_per_atom": 40, "magnetic_order": "none"}, "notes_on_the_results": {"notes": ["The Born charges, as means over directions and each element's atoms, are 2.64 for Sr, 2.86 for In, −1.92 for Te and −2.26 for Se. A line's dipole needn't follow from the mean Born charges, since their principal values run from 2.05 to 3.06 for Sr, from 2.03 to 3.80 for In, from −2.38 to −1.44 for Te and from −2.87 to −1.81 for Se."]}, "run_times": {"this_property": ["r²SCAN+rVV10 finite-difference Γ-point phonons with their ground state (14 atoms, 32 k-points): 5.5 min on 4 vCPUs (Intel Xeon Platinum 8488C).", "r²SCAN DFPT permittivity and Born charges with their ground state (14 atoms, 32 k-points, 108-point k-mesh for the density and further k-points of its own for the field's response): 7.8 min on 4 vCPUs (Intel Xeon Platinum 8259CL).", "Together these used 53 vCPU-minutes."]}}